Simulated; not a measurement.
{"formula": "La3Sb2As", "space_group": "Immm", "property": "relaxed structure and formation energy", "method": {"name": "r²SCAN+rVV10", "program": "dft"}, "notes": ["A learned potential took the relaxation's first steps, and DFT finished it. No distortion of lower symmetry was looked for, except any that an order of spins or orbitals brings, so the crystal may be unstable against one.", "The values with spin–orbit coupling rest on a further run, with no atom moved. All the others leave it out.", "The hull is built from a list of measured and predicted phases of these elements, in the same method. Most of those were relaxed by a learned potential and then loosely by DFT, which in a few left the potential's cell as it was.", "The states at the Fermi level are averaged over about 0.1 eV.", "A label such as La1 counts that element's sites, in the structure's order.", "The formation energy is relative to double hcp La, rhombohedral Sb and grey As.", "Our list of phases has no other structure of this formula, so none was compared."], "structure": {"cell": {"a": 4.518, "b": 6.43, "c": 13.629}, "sites": [["La", "2a", 0, 0, 0], ["La", "4i", 0, 0, 0.3426], ["Sb", "4j", 0.5, 0, 0.1693], ["As", "2d", 0.5, 0, 0.5]], "relaxed_in": "r²SCAN+rVV10", "before_relaxation": {"source": "a calculated one from the Alexandria database", "space_group": "Immm", "cell": {"a": 4.528, "b": 6.439, "c": 13.656}, "sites": [["La", "2a", 0, 0, 0], ["La", "4i", 0, 0, 0.3429], ["Sb", "4j", 0.5, 0, 0.1695], ["As", "2d", 0.5, 0, 0.5]]}}, "values": {"formation_energy_eV_per_atom": -1.602, "energy_above_hull_meV_per_atom": 22, "cohesive_energy_eV_per_atom": 5.16, "band_gap_eV": 0.0, "states_at_fermi_level_per_eV_per_atom": 0.07, "unenhanced_sommerfeld_coefficient_mJ_per_K2_per_mol_of_atoms": 0.16, "density_g_per_cm3": 6.17, "volume_Å3_per_atom": 32.99, "magnetic_order": "none", "formation_energy_with_spin_orbit_eV_per_atom": -1.607, "band_gap_with_spin_orbit_eV": 0.0, "states_at_fermi_level_with_spin_orbit_per_eV_per_atom": 0.09, "dimensions_of_bonding": 3, "is_polar": false, "nearest_neighbours_Å": {"La–As": 3.12, "La–Sb": 3.22}, "neighbours": {"La1": "2 As at 3.21 Å and 4 Sb at 3.23 Å", "La2": "2 As at 3.12 Å and 4 Sb (2 at 3.22 and 2 at 3.27 Å)", "Sb": "6 La (2 at 3.22, 2 at 3.23 and 2 at 3.27 Å) [octahedron]", "As": "6 La (4 at 3.12 and 2 at 3.21 Å) [AsLa₆ octahedron]"}, "lowest_mixture_of_other_formulas": [{"formula": "LaSb", "space_group": "Fm-3m", "share_of_atoms": 0.667, "formation_energy_eV_per_atom": -1.52, "structure_is_from": "the Materials Project"}, {"formula": "LaAs", "space_group": "Fm-3m", "share_of_atoms": 0.333, "formation_energy_eV_per_atom": -1.834, "structure_is_from": "the Materials Project"}], "energy_above_that_mixture_meV_per_atom": 22}, "notes_on_the_results": {"notes": ["The relaxed crystal is itself among the listed phases, one from Alexandria.", "No lower state came from starting with parallel spins.", "It has no gap, as the valence and conduction bands overlap, by at least 0.23 eV.", "With spin–orbit coupling it has no gap, as the valence and conduction bands overlap by at least 0.37 eV. Without it there is none, as they overlap by at least 0.23 eV. The two overlaps come from different k-points, so a change in them needn't all be the coupling's."], "on_the_method": {"known_error": "On compounds with a large volume per atom in our tests, it missed measured formation enthalpies by 0.06 eV per atom and volumes by 1.7% on average. Its competing phases and elements may have used any of our builds. Put on one zero, their energies agreed within 0.13 meV per atom in nine of ten, but about one magnetic run in fifty ended in another state."}}, "run_times": {"relaxation_and_ground_state": ["The learned potential PET-MAD, first guess at the structure, which DFT may not use (6 atoms): 15 s on 4 vCPUs (AMD EPYC).", "r²SCAN+rVV10 single point, 5 runs (6 atoms): from 8 s (160 k-points, light settings) to 20 s (480 k-points) on 4 vCPUs (AMD EPYC), summing to 67 s.", "r²SCAN+rVV10 relaxation (6 atoms, 192 k-points, 5 steps): 8 s on 16 vCPUs (AMD EPYC).", "r²SCAN+rVV10 single point with band energies, 2 runs (6 atoms, 240 k-points): 9 s (bands at 193 k-points) and 15 s (bands at 598 k-points) on 16 vCPUs (AMD EPYC).", "r²SCAN+rVV10 single point with band energies (6 atoms, 240 k-points, bands at 13 k-points): 13 s on 4 vCPUs (AMD EPYC).", "r²SCAN+rVV10 single point with density of states (6 atoms, 135 k-points, 1,080-point k-mesh for the density of states): 10 s on 16 vCPUs (AMD EPYC).", "r²SCAN+rVV10+SOC single point with density of states (6 atoms, 135 k-points, 1,080-point k-mesh for the density of states): 25 s on 16 vCPUs (AMD EPYC).", "r²SCAN+rVV10+SOC single point with band energies (6 atoms, 135 k-points, bands at 10 k-points): 10 s on 16 vCPUs (AMD EPYC).", "Together these used 27 vCPU-minutes."]}}